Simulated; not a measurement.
{"formula": "AgSbH2F8", "space_group": "P-1", "property": "relaxed structure and formation energy", "method": {"name": "r²SCAN+rVV10", "program": "dft", "known_error": "On molecular and organic crystals with hydrogen in our tests, none with a Hubbard U, it put 14 formation energies 0.1 eV per atom below their measured enthalpies, and made volumes 5% too small, on average. Its competing phases and elements may have used any of our builds. Put on one zero, their energies agreed within 0.13 meV per atom in nine of ten, but about one magnetic run in fifty ended in another state."}, "notes": ["A learned potential took the relaxation's first steps, and DFT finished it. No distortion of lower symmetry was looked for, except any that an order of spins or orbitals brings, so the crystal may be unstable against one.", "The values with spin–orbit coupling rest on a further run, with no atom moved. All the others leave it out.", "The hull is built from a list of measured and predicted phases of these elements, in the same method. Most of those were relaxed by a learned potential and then loosely by DFT, which in a few left the potential's cell as it was.", "In our tests the cohesive energies of 22 transition metals missed by 0.4 eV per atom on average, and a compound carries its elements' errors in proportion.", "A label such as F1 counts that element's sites, in the structure's order.", "Through its 6 F, Ag shares edges with 2 Sb. Through its 6 F, Sb shares edges with 2 Ag.", "The formation energy is relative to fcc Ag, rhombohedral Sb, H₂ molecules and F₂ molecules.", "Our list of phases has no other structure of this formula, so none was compared.", "r²SCAN+rVV10 puts Cu's and Ag's filled d levels too high, so such a compound's gap is typically 1 to 2 eV too narrow, and can close."], "structure": {"cell": {"a": 4.707, "b": 4.752, "c": 7.098, "alpha": 90.98, "beta": 94.48, "gamma": 108.4}, "sites": [["Ag", "1a", 0, 0, 0], ["Sb", "1b", 0, 0, 0.5], ["H", "2i", 0.3255, 0.5833, 0.8235], ["F", "2i", 0.2157, 0.2269, 0.3085], ["F", "2i", 0.2475, 0.7595, 0.5079], ["F", "2i", 0.2527, 0.2499, 0.7027], ["F", "2i", 0.335, 0.6992, 0.9348]], "relaxed_in": "r²SCAN+rVV10", "before_relaxation": {"source": "a calculated one from the Alexandria database", "space_group": "P-1", "cell": {"a": 4.924, "b": 4.976, "c": 7.364, "alpha": 96.24, "beta": 93.54, "gamma": 106.31}, "sites": [["Ag", "1a", 0, 0, 0], ["Sb", "1b", 0, 0, 0.5], ["H", "2i", 0.2924, 0.557, 0.8276], ["F", "2i", 0.2055, 0.1917, 0.3144], ["F", "2i", 0.2415, 0.764, 0.5056], ["F", "2i", 0.2435, 0.2612, 0.7012], ["F", "2i", 0.3193, 0.6987, 0.9332]]}}, "values": {"formation_energy_eV_per_atom": -2.019, "energy_above_hull_meV_per_atom": 40, "cohesive_energy_eV_per_atom": 3.5, "band_gap_eV": 2.89, "gap_is_direct": false, "least_direct_gap_eV": 2.92, "density_g_per_cm3": 4.24, "volume_Å3_per_atom": 12.51, "magnetic_order": "none", "formation_energy_with_spin_orbit_eV_per_atom": -2.015, "band_gap_with_spin_orbit_eV": 2.81, "least_direct_gap_with_spin_orbit_eV": 2.82, "dimensions_of_bonding": 1, "is_polar": false, "nearest_neighbours_Å": {"H–F": 0.95, "Sb–F": 1.87, "Ag–F": 2.42}, "neighbours": {"Ag": "6 F (2 at 2.42, 2 at 2.50 and 2 at 2.62 Å) [2 more F at 3.00 Å]", "Sb": "6 F (2 at 1.87, 2 at 1.90 and 2 at 1.92 Å) [SbF₆ octahedron, angles 86 to 94°]", "H": "1 F at 0.95 Å, facing 1 F at 1.71 Å (F–H···F 152°)", "F1": "1 Sb at 1.90 Å and 1 Ag at 2.42 Å (Sb–F–Ag 110°)", "F2": "1 Sb at 1.87 Å", "F3": "1 H at 1.71 Å (bonded to another atom), 1 Sb at 1.92 Å and 1 Ag at 2.62 Å (Sb–F–Ag 102°)", "F4": "1 H at 0.95 Å and 1 Ag at 2.50 Å"}, "shortest_distances_of_other_pairs_Å": {"Ag–Sb": 3.55}, "lowest_mixture_of_other_formulas": [{"formula": "AgSbF6", "space_group": "Ia-3", "share_of_atoms": 0.667, "formation_energy_eV_per_atom": -2.25, "structure_is_from": "the Materials Project"}, {"formula": "HF", "space_group": "Cmc2_1", "share_of_atoms": 0.333, "formation_energy_eV_per_atom": -1.678, "structure_is_from": "our own calculations"}], "energy_above_that_mixture_meV_per_atom": 40}, "notes_on_the_results": {"notes": ["The strongest bonds, judged by their lengths, form chains, and the shortest contact between those is H–F at 1.71 Å. Between atoms other than H it is F–F at 2.58 Å.", "No moments survive from a start with parallel spins.", "The band gap is indirect, from the zone-boundary point k = (0.5, 0, 0) to Γ. The least direct gap lies at Γ. Here k is in the reciprocal axes of the conventional cell."]}, "run_times": {"relaxation_and_ground_state": ["The learned potential PET-MAD, first guess at the structure, which DFT may not use (12 atoms): 11 s on 4 vCPUs (Intel Xeon).", "r²SCAN+rVV10 single point (12 atoms, 64 k-points, spin-polarised): 6 s on 16 vCPUs (Intel Xeon).", "r²SCAN+rVV10 single point (12 atoms, 48 k-points): 18 s on 4 vCPUs (Intel Xeon).", "r²SCAN+rVV10 relaxation, 2 runs (12 atoms): 13 s (64 k-points, 10 steps) and 13 s (280 k-points, 2 steps) on 16 vCPUs (Intel Xeon).", "r²SCAN+rVV10 single point with band energies, 2 runs (12 atoms, 64 k-points): 5 s (bands at 51 k-points) and 11 s (bands at 239 k-points) on 16 vCPUs (Intel Xeon).", "r²SCAN+rVV10+SOC single point with band energies (12 atoms, 48 k-points, bands at 13 k-points): 11 s on 16 vCPUs (Intel Xeon).", "Together these used 18 vCPU-minutes."]}}